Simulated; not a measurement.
{"formula": "TlPaOBr4", "space_group": "C2/m", "property": "refractive index and optical absorption", "method": {"name": "r²SCAN+rVV10 by independent particles, moved to HSE06's gap, without excitons, local fields, phonons or spin–orbit coupling", "program": "dft", "known_error": "In our tests on 54 crystals with direct gaps over 1.2 eV, it missed the refractive index measured below the gap by 3% on average, while Abbe numbers were about a quarter too high, and absorption near the edge was often only half the measured."}, "notes": ["Local fields would lower the index and the absorption most for light polarised perpendicular to its layers. In our tests on four layered semiconductors, that index less the one within the layers was 0.2 to 0.6 too high, so a large birefringence may be half the real one, and a small one many times too small or of the wrong sign. If p, d or f levels of Tl and Pa form a band edge, spin–orbit coupling mixes them, which can brighten a weak or forbidden transition, though not one that parity forbids, and can shrink the spread between polarisations. r²SCAN+rVV10 misplaces the f levels of Pa, so the transitions from or to them are unreliable.", "The onsets share the error of HSE06's gap. In our three tests on gaps that end in an empty f level, HSE06 without spin–orbit coupling lay 0 to 1.1 eV above the measured optical gap.", "In our tests on five halides of Tl or Pb, HSE06's gap with the coupling was 0.4 to 1.0 eV narrower than the measured one.", "Coordinates of k are in the reciprocal axes of the conventional cell.", "The remaining notes are on the crystal's structure and ground state.", "Few compounds of Pa have been made, so a missing competing phase is likelier than usual.", "Where empty 5f levels set the gap, that in r²SCAN+rVV10 can be far narrower than a hybrid functional's, and we haven't tested it against measurement.", "With spin–orbit coupling a gap in r²SCAN+rVV10 is usually too narrow, so it needn't be nearer the real one than the gap without."], "caution": "Some of these results are doubtful; see the notes after them.", "structure": {"cell": {"a": 13.398, "b": 4.147, "c": 7.993, "beta": 107.53}, "sites": [["Tl", "2a", 0, 0, 0], ["Pa", "2d", 0, 0.5, 0.5], ["O", "2c", 0, 0, 0.5], ["Br", "4i", 0.3512, 0, 0.174], ["Br", "4i", 0.3531, 0, 0.6787]], "relaxed_in": "r²SCAN+rVV10", "starting_structure": "a calculated one, made by putting other elements into a structure from the Materials Project or the Crystallography Open Database and relaxing it with the learned potential PET-OMat"}, "values": {"refractive_index_at_long_wavelengths": 2.05, "electronic_permittivity": 4.19, "refractive_index_at_589_nm": 2.12, "refractive_index_at_589_nm_by_polarisation": {"along b": 2.04, "perpendicular to the bc plane": 2.11, "along c": 2.2}, "birefringence_at_long_wavelengths": 0.132, "birefringence_at_589_nm": 0.162, "abbe_number": 19, "onset_of_direct_absorption_at_1_per_μm_eV": 3.54, "onset_above_band_gap_eV": 0.23, "onset_of_direct_absorption_at_10_per_μm_eV": 4.02, "direct_absorption_at_589_nm_per_μm": 0, "efficiency_of_an_ideal_solar_cell_0.5_μm_thick_by_direct_absorption_percent": 1.0}, "ground_state": {"method": "r²SCAN+rVV10", "program": "dft", "energy_above_hull_meV_per_atom": 0, "magnetic_order": "none"}, "notes_on_the_results": {"notes": ["Every transition is moved up by 1.12 eV, which makes the least direct gap 3.49 eV, as in HSE06. The band gap in HSE06 is 3.31 eV, and without phonons nothing is absorbed between the two.", "The transition across r²SCAN+rVV10's least direct gap, at a point near k = (0, 0.14, 0.5), is forbidden or nearly so: its Kane energy 2|p|²/m is under 0.01 eV. The first transition at that point whose mean Kane energy is 1 eV or more lies 2.85 eV higher.", "Some polarisation reaches 1 per μm at 3.52 eV, and at 3.69 eV all of them do, a spread of 0.17 eV. The first polarisation lies at 11° from c and the last perpendicular to the bc plane, 80° apart.", "Up to 10 eV, the mean ε₂, smoothed by 0.1 eV, has peaks of 2.6 at 4.4 eV, 8.1 at 7.0 eV and 3.4 at 8.4 eV.", "Spin–orbit coupling, which is left out, narrows the least direct gap by 0.21 eV, and may move the onsets by as much."]}, "run_times": {"this_property": ["HSE06 single point with band energies (7 atoms, 60 k-points, bands at 5 k-points): 81 s on 16 vCPUs (AMD EPYC).", "r²SCAN+rVV10 single point with independent-particle optics (7 atoms, 100 k-points, 80 bands, k·p interpolation between the k-points): 39 s on 4 vCPUs (AMD EPYC).", "r²SCAN+rVV10 single point with independent-particle optics (7 atoms, 100 k-points, 1 k-point for the optics, 26 empty bands): 22 s on 4 vCPUs (AMD EPYC).", "Together these used 26 vCPU-minutes."]}}